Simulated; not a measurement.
{"formula": "NaFe(SO4)2", "space_group": "C2/m", "property": "electric field gradients and quadrupole couplings", "method": {"name": "r²SCAN+U (U = 2.5 eV on Fe)", "program": "dft", "known_error": "In our tests on 74 crystals, none a known magnet or with a U, 83 quadrupole couplings lay typically 10% from the measured ones, but small ones can be far off, and in four salts with nearly degenerate d orbitals Fe's Mössbauer splittings were mostly 1.6 to 3 times too large."}, "notes": ["The gradients are for atoms at rest. Vzz is the tensor's principal value of largest size. A coupling is the size of eQVzz/h, for the isotope's tabulated quadrupole moment Q (Stone, IAEA, INDC(NDS)-0833, 2021). A site's number counts its element's sites in the structure's order.", "The gradients are those of the magnetic state, whose order, uneven filling of the orbitals or slight distortion can give a site a gradient or an asymmetry that the structure's symmetry forbids. Where it makes a site's atoms differ, the largest is given. An NQR line leaves out the hyperfine field of that order, which would split it.", "The remaining notes are on the crystal's structure and ground state.", "In our tests on oxides, the gap in r²SCAN with a U missed measured ones by 0.5 eV on average, and was about as often too wide as too narrow.", "r²SCAN+U can choose the wrong magnetic order, or give one to a crystal that really has none."], "caution": "Some of these results are doubtful; see the notes after them.", "structure": {"cell": {"a": 8.019, "b": 5.2, "c": 7.09, "beta": 91.52}, "sites": [["Na", "2a", 0, 0, 0], ["Fe", "2c", 0, 0, 0.5], ["S", "4i", 0.3601, 0, 0.723], ["O", "4i", 0.2406, 0, 0.5599], ["O", "4i", 0.2824, 0, 0.9036], ["O", "8j", 0.0313, 0.2672, 0.2947]], "relaxed_in": "r²SCAN+U (U = 2.5 eV on Fe)", "starting_structure": "a calculated one from the Materials Project"}, "values": {"sites": {"Na": {"Vzz_1e21_V_per_m2": -0.95, "asymmetry": 0.63, "Vzz_axis": "at 20° to its shortest bond (to O)", "isotope": "23Na", "quadrupole_coupling_size_MHz": 2.38, "highest_NQR_line_MHz": 1.27}, "Fe": {"Vzz_1e21_V_per_m2": -2.41, "asymmetry": 0.83}, "S": {"Vzz_1e21_V_per_m2": -3.12, "asymmetry": 0.23, "isotope": "33S", "quadrupole_coupling_size_MHz": 5.24, "highest_NQR_line_MHz": 2.64}, "O1": {"Vzz_1e21_V_per_m2": 14.5, "asymmetry": 0.19, "isotope": "17O", "quadrupole_coupling_size_MHz": 8.96, "highest_NQR_line_MHz": 2.67}, "O2": {"Vzz_1e21_V_per_m2": 12.6, "asymmetry": 0.13, "isotope": "17O", "quadrupole_coupling_size_MHz": 7.78, "highest_NQR_line_MHz": 2.33}, "O3": {"Vzz_1e21_V_per_m2": 14.3, "asymmetry": 0.22, "isotope": "17O", "quadrupole_coupling_size_MHz": 8.85, "highest_NQR_line_MHz": 2.63}}}, "ground_state": {"method": "r²SCAN+U", "program": "dft", "energy_above_hull_meV_per_atom": 0, "magnetic_order": "antiferromagnetic"}, "notes_on_the_results": {"notes": ["Where the asymmetry is near 1, Vzz's sign and axis say little."]}, "run_times": {"this_property": ["r²SCAN+U single point with electric field gradients (24 atoms, 144 k-points, spin-polarised): 22 s on 16 vCPUs (AMD EPYC)."]}}